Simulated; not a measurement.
{"formula": "In2SnSe", "space_group": "I-42d", "property": "optical response and colour of a metal", "method": {"name": "r²SCAN+rVV10", "program": "dft", "known_error": "In our tests on 21 metals, its reflectance near 633 nm missed the measured one by 4 percentage points in the median, but by 19 to 28 in copper, TiN and AuAl₂, and in an earlier test by 38 in VN."}, "notes": ["The spectrum is that of independent particles, without local fields or spin–orbit coupling. The free electrons' damping isn't calculated, but taken as 0.1 eV. The transitions between bands are smeared by 0.1 eV, and their lifetimes, which would smooth peaks and dips, are left out.", "A reflectance is a flat surface's at normal incidence, and the colour is that of its mirror reflection in daylight. They and ε are means over polarisations. The film is free-standing and has that mean ε, and the sunlight is AM1.5G. The sphere is far smaller than the wavelength, and a value for a range is a mean over photon energy."], "caution": "Some of these results are doubtful; see the notes after them.", "values": {"unscreened_plasma_energy_of_free_electrons_eV": null, "polarisation_of_plasmon_and_onset": "none, as they are those of the mean ε", "lowest_plasmon_eV": null, "interband_onset_eV": null, "reflectance_percent": {"450 nm": 38, "550 nm": 39, "633 nm": 42, "650 nm": 42}, "permittivity_at_633_nm": {"ε1": 10, "ε2": 13}, "interband_ε2": {"0.5 eV": 2.7, "0.75 eV": 2.8, "1 eV": 3.2, "1.25 eV": 6.0, "1.5 eV": 13, "2 eV": 13, "3 eV": 12, "5 eV": 9.7}, "colour_CIELAB": {"L*": 69, "a*": 3, "b*": 2, "C*": 4}, "sunlight_absorbed_by_an_opaque_piece_percent": 60, "daylight_through_a_10_nm_film_percent": 35, "width_of_hyperbolic_range_eV": 0.0, "absorption_of_a_small_sphere_in_water_um2_per_um3": {"400 to 700 nm": 12, "700 to 1350 nm": 2.5}, "mean_interband_ε2_from_800_to_2500_nm": 5.2}, "structure": {"cell": {"a": 6.34, "c": 12.959}, "sites": [["In", "8d", 0.2526, 0.25, 0.125], ["Sn", "4a", 0, 0, 0], ["Se", "4b", 0, 0, 0.5]], "relaxed_in": "r²SCAN+rVV10", "starting_structure": "a calculated one from the Alexandria database"}, "ground_state": {"method": "r²SCAN+rVV10", "program": "dft", "energy_above_hull_meV_per_atom": 54, "magnetic_order": "none"}, "notes_on_the_results": {"notes": ["In this method it is a semimetal, whose few free carriers depend on how the Fermi level is smeared. Their plasma energy comes out about 0.1 eV (0.1 across c and 0.2 along c), which is too rough to count as a value, and the plasmon gets none either.", "Up to 8 eV, the mean ε₂ of the transitions between bands has local peaks of 16 at 1.6 eV, 12 at 3.0 eV and 15 at 3.8 eV. It is already over 1 at 0.3 eV, the lowest energy that is looked at, so no onset is given.", "Between 0.5 and 5 eV, a small sphere of it in water absorbs with its most prominent peak at 3.32 eV, where its cross-section for each volume is 22 μm² per μm³ and ε is 4.2 + 9.3i. By 5 eV that cross-section has risen further, to 52. The sphere's plasmon needs ε₁ near −3.5 and a small ε₂.", "From 3.81 eV to 4.21 eV, ε₁ is negative for one polarisation and positive for another, and that is the widest of several such stretches. But to count as hyperbolic it has to be larger in size than ε₂ in both, and no such range is 0.05 eV wide. Within that stretch it comes nearest at 3.98 eV, where ε is 2.2 + 14i across c and −1.9 + 12i along c.", "The remaining notes are on the crystal's structure and ground state.", "The ground state's bands, in r²SCAN+rVV10, touch or overlap only slightly, and that functional can close a real gap."]}, "run_times": {"this_property": ["r²SCAN+rVV10 single point with independent-particle optics (8 atoms, 245 k-points, 70 empty bands): 37 min on 4 vCPUs (AMD EPYC)."]}}